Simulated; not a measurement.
{"formula": "Cs3Sr2I2Cl5", "space_group": "I4/mmm", "property": "refractive index and optical absorption", "method": {"name": "r²SCAN+rVV10 by independent particles, moved to HSE06's gap, without excitons, local fields, phonons or spin–orbit coupling", "program": "dft", "known_error": "In our tests on 54 crystals with direct gaps over 1.2 eV, it missed the refractive index measured below the gap by 3% on average, while Abbe numbers were about a quarter too high, and absorption near the edge was often only half the measured."}, "notes": ["If p, d or f levels of I form a band edge, spin–orbit coupling mixes them, which can shrink the spread between polarisations.", "The onsets rest on HSE06's gap, which is too narrow in such halides, and leave out excitons, which lower a real edge and so take back part of that error. In our tests on five, that gap lay from 1.5 eV under the measured edge of absorption to 0.3 above it.", "The remaining notes are on the crystal's structure and ground state.", "The gap of a halide in r²SCAN+rVV10 is typically 25 to 35% too narrow, by our tests.", "With spin–orbit coupling a gap in r²SCAN+rVV10 is usually too narrow, so it needn't be nearer the real one than the gap without."], "caution": "Some of these results are doubtful; see the notes after them.", "values": {"refractive_index_at_long_wavelengths": 1.68, "electronic_permittivity": 2.84, "refractive_index_at_589_nm": 1.71, "refractive_index_at_589_nm_by_polarisation": {"across c": 1.71, "along c": 1.73}, "birefringence_at_long_wavelengths": 0.017, "birefringence_at_589_nm": 0.019, "abbe_number": 35, "onset_of_direct_absorption_at_1_per_μm_eV": 5.32, "onset_above_band_gap_eV": 0.06, "onset_of_direct_absorption_at_10_per_μm_eV": 6.12, "direct_absorption_at_589_nm_per_μm": 0, "efficiency_of_an_ideal_solar_cell_0.5_μm_thick_by_direct_absorption_percent": 0.0}, "structure": {"cell": {"a": 5.622, "c": 30.171}, "sites": [["Cs", "2a", 0, 0, 0], ["Cs", "4e", 0, 0, 0.1737], ["Sr", "4e", 0, 0, 0.4065], ["I", "4e", 0, 0, 0.2996], ["Cl", "2b", 0, 0, 0.5], ["Cl", "8g", 0, 0.5, 0.0897]], "relaxed_in": "r²SCAN+rVV10", "starting_structure": "a calculated one from the Alexandria database"}, "ground_state": {"method": "r²SCAN+rVV10", "program": "dft", "energy_above_hull_meV_per_atom": 33, "magnetic_order": "none"}, "notes_on_the_results": {"notes": ["Every transition is moved up by 0.49 eV, which makes the least direct gap 5.26 eV, as in HSE06. That is also its band gap.", "The transition across r²SCAN+rVV10's least direct gap, at Γ, is allowed: its Kane energy 2|p|²/m is 2.68 eV, as a mean over polarisations (4.0 across c and 0.00 along c). That is summed over the 2 transitions within about 0.03 eV of the lowest.", "Some polarisation reaches 1 per μm at 5.29 eV, and at 5.57 eV all of them do, a spread of 0.28 eV. By axis, it is first reached at 5.29 eV across c and 5.57 eV along c.", "Up to 12 eV, the mean ε₂, smoothed by 0.1 eV, has peaks of 3.0 at 6.6 eV, 4.7 at 8.3 eV and 3.0 at 10.5 eV.", "Spin–orbit coupling, which is left out, narrows the least direct gap by 0.32 eV, and may move the onsets by as much."]}, "run_times": {"this_property": ["HSE06 single point with band energies (12 atoms, 25 k-points, bands at 4 k-points): 24 s on 16 vCPUs (Intel Xeon).", "r²SCAN+rVV10 single point with independent-particle optics (12 atoms, 49 k-points, 148 bands, k·p interpolation between the k-points): 2.0 min on 4 vCPUs (Intel Xeon).", "r²SCAN+rVV10 single point with independent-particle optics (12 atoms, 49 k-points, 1 k-point for the optics, 52 empty bands): 62 s on 4 vCPUs (Intel Xeon).", "Together these used 19 vCPU-minutes."]}}